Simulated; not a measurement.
{"formula": "Ca3MnGa3Ge2", "space_group": "P-62m", "property": "magnetic ground state among collinear orders", "method": {"name": "r²SCAN", "program": "dft", "known_error": "On metals of V to Ni other than oxides and halides in our tests, it told rightly whether a magnet has a net moment or is an antiferromagnet in 82 of 96, made strong magnets' net moments 14% too large on average, and gave moments to 13 of 22 that have no magnetic order. Its competing phases and elements may have used any of our builds. Put on one zero, their energies agreed within 0.13 meV per atom in nine of ten, but about one magnetic run in fifty ended in another state."}, "notes": ["The moments are spins alone, and a site's is that within a sphere whose radius is about 0.4 of its atom's shortest bond.", "Plain r²SCAN's moments in the antiferromagnetic metals that we tested were about right where the measured ones are large, but 1 to 2 μB too high where those are about 2 μB or less. Plain r²SCAN also gives moments, small or large, to many metals that have no magnetic order."], "caution": "Some of these results are doubtful; see the notes after them.", "structure": {"cell": {"a": 7.046, "c": 4.343}, "sites": [["Ca", "3f", 0.4284, 0, 0], ["Mn", "1a", 0, 0, 0], ["Ga", "3g", 0.7609, 0, 0.5], ["Ge", "2d", "1/3", "2/3", 0.5]], "relaxed_in": "r²SCAN", "starting_structure": "a calculated one from the Alexandria database"}, "values": {"magnetic_order": "antiferromagnetic", "kind_of_order_is_decided_in_this_method": true, "net_moment_μB_per_formula_unit": 0.0, "site_moments_μB": {"Mn": [3.86, -3.86]}, "list_of_orders": [{"order": "the ground state's order (spins opposed in all of the Mn–Mn pairs at 4.33 Å and 2/3 at 7.05 Å)", "energy_meV_per_magnetic_atom": -12.6}, {"order": "spins opposed in none of the Mn–Mn pairs at 4.33 Å and 2/3 at 7.05 Å", "energy_meV_per_magnetic_atom": -2.7}, {"order": "parallel spins", "energy_meV_per_magnetic_atom": 0}, {"order": "spins opposed in all of the Mn–Mn pairs at 4.33 Å and none at 7.05 Å", "energy_meV_per_magnetic_atom": 9.8}]}, "ground_state": {"method": "r²SCAN", "program": "dft", "energy_above_hull_meV_per_atom": 106}, "notes_on_the_results": {"notes": ["By their coarse meshes of k-points, the list's energies can be several meV off.", "Spins are opposed in all of the Mn–Mn pairs at 4.34 Å. The spins form alternating (101) layers, 3.5 Å apart.", "This is the lowest state found from four collinear starts. The list's distances and energies, per Mn, are from rougher runs with fewer k-points, on the structure relaxed from parallel spins. With the two compared states relaxed and with the full k-points, this state lies 18.1 meV per Mn below parallel spins.", "By our own fit to the orders' energies, the couplings compete. So a non-collinear order, which this search leaves out, is likely to be lower.", "In its magnetic order, a distortion shifts atoms by up to 0.01 Å, which is averaged out in the structure that is given."]}}